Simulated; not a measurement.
{"formula": "AgCrGeS3", "space_group": "Cmcm", "property": "electric field gradients and quadrupole couplings", "method": {"name": "r²SCAN", "program": "dft", "known_error": "In our tests on 74 crystals, none a known magnet or with a U, 83 quadrupole couplings lay typically 10% from the measured ones, but small ones can be far off, and in four salts with nearly degenerate d orbitals Fe's Mössbauer splittings were mostly 1.6 to 3 times too large."}, "notes": ["The gradients are for atoms at rest. Vzz is the tensor's principal value of largest size. A coupling is the size of eQVzz/h, for the isotope's tabulated quadrupole moment Q (Stone, IAEA, INDC(NDS)-0833, 2021). A site's number counts its element's sites in the structure's order.", "The gradients are those of the magnetic state, whose order, uneven filling of the orbitals or slight distortion can give a site a gradient or an asymmetry that the structure's symmetry forbids. Where it makes a site's atoms differ, the largest is given. An NQR line leaves out the hyperfine field of that order, which would split it.", "The remaining notes are on the crystal's structure and ground state.", "r²SCAN can choose the wrong magnetic order, or give one to a crystal that really has none."], "caution": "The crystal's structure or ground state is in some doubt; see the notes after the results.", "values": {"sites": {"Ag": {"Vzz_1e21_V_per_m2": -15.3, "asymmetry": 0.12}, "Cr": {"Vzz_1e21_V_per_m2": 5.72, "asymmetry": 0.19, "isotope": "53Cr", "quadrupole_coupling_size_MHz": 20.7, "highest_NQR_line_MHz": 10.4}, "Ge": {"Vzz_1e21_V_per_m2": -9.79, "asymmetry": 0.26, "isotope": "73Ge", "quadrupole_coupling_size_MHz": 46.4, "highest_NQR_line_MHz": 7.69}, "S1": {"Vzz_1e21_V_per_m2": -3.86, "asymmetry": 0.43, "Vzz_axis": "along c", "isotope": "33S", "quadrupole_coupling_size_MHz": 6.47, "highest_NQR_line_MHz": 3.34}, "S2": {"Vzz_1e21_V_per_m2": 3.53, "asymmetry": 0.3, "Vzz_axis": "at 82° to its shortest bond (to Cr)", "isotope": "33S", "quadrupole_coupling_size_MHz": 5.92, "highest_NQR_line_MHz": 3.01}}}, "structure": {"cell": {"a": 3.492, "b": 14.06, "c": 9.545}, "sites": [["Ag", "4c", 0, 0.3126, 0.25], ["Cr", "4a", 0, 0, 0], ["Ge", "4c", 0, 0.6582, 0.25], ["S", "4c", 0, 0.0411, 0.25], ["S", "8f", 0, 0.3838, 0.0173]], "relaxed_in": "r²SCAN", "starting_structure": "a calculated one from the Open Quantum Materials Database"}, "ground_state": {"method": "r²SCAN", "program": "dft", "energy_above_hull_meV_per_atom": 70, "magnetic_order": "antiferromagnetic"}, "notes_on_the_results": {"notes": ["By Löwdin's projections, S1's p orbital along the axis of Vzz holds 1.60 electrons, and the two across it 1.44 each on average; S2's p orbital along the axis of Vzz holds 1.54 electrons, and the two across it 1.60 each on average. These counts move charge from anions to cations, so they compare only between sites with like neighbours, and to about 0.03 electron. In our tests an imbalance of under 0.2 electron followed the gradient poorly.", "The remaining notes are on the crystal's structure and ground state.", "In rougher runs, whose k-points may differ, another magnetic order lies only 2.2 meV per Cr above the one that is given, and has a gap in r²SCAN that is about 0.4 eV narrower.", "Without a U, the gap in r²SCAN of a compound with moments on an open d shell can be several times too narrow."]}, "run_times": {"this_property": ["r²SCAN single point with electric field gradients (12 atoms, 180 k-points, spin-polarised): 31 s on 16 vCPUs (AMD EPYC).", "r²SCAN single point (12 atoms, 180 k-points, spin-polarised): 36 s on 16 vCPUs (AMD EPYC).", "Together these used 18 vCPU-minutes."]}}